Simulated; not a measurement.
{"formula": "AgAuTe2S2", "space_group": "P2/c", "property": "orbital make-up of the electronic states", "method": {"name": "r²SCAN+rVV10, with Löwdin's projections of the states", "program": "our DFT code", "known_error": "In our tests on 61 crystals, our DFT code and VASP agreed within 0.05 eV on a centre and 1 point on a share nine times in ten, but another choice of orbitals often changes a share by 10 to 60% of itself, and typically moves a centre by 0.1 eV, or by 0.3 for an early metal's d and 0.7 for a metal's p."}, "notes": ["Our DFT code projects the states on free atoms' orbitals, made orthogonal by Löwdin's method, and our own script averages over energy, so counts and shares are approximate.", "A shell's centre is the mean energy of the middle 80% of its filled states, over all its element's atoms, and its marks are the means around their 10% and 90% points. Its count includes its share of the bonds, so a formally empty shell has one too.", "Energies are from the Fermi level, and states are counted down to −12 eV, or −17 for Te 5s, Te 5p and S 3p. A shell may have gaps between its marks, so its centre is a mean and needn't be a level. Weight in a distant band can pull a mark far out, and the centre too.", "Densities of states are of both spins, and are converged to about 5%, except beside narrow peaks and in dips. Those at the Fermi level are averaged over about 0.1 eV, so beside a steep edge they take in its tail.", "The rest of the states lies in shells that aren't named, such as most elements' outer s, or in no orbital, as between the atoms. Most metals' empty p shells aren't projected on, so their neighbours' counts and shares take in part of that weight.", "These states are calculated without spin–orbit coupling, which would split Au 5d and Te 5p.", "The remaining notes are on the crystal's structure and ground state.", "r²SCAN+rVV10 puts Cu's and Ag's filled d levels too high, so such a compound's gap is typically 0.6 to 1.1 eV too narrow, and can close."], "structure": {"cell": {"a": 8.526, "b": 4.261, "c": 9.468, "beta": 121.79}, "sites": [["Ag", "2e", 0, 0.0339, 0.25], ["Au", "2b", 0.5, 0.5, 0], ["Te", "4g", 0.2959, 0.0977, 0.0583], ["S", "4g", 0.2274, 0.4349, 0.2292]], "relaxed_in": "r²SCAN+rVV10", "starting_structure": "a calculated one from the Open Quantum Materials Database"}, "values": {"filled_shells": {"Ag 4d": {"electrons_per_atom": 9.8, "centre_eV": -4.08, "lower_mark_eV": -5.2, "upper_mark_eV": -2.5}, "Au 5d": {"electrons_per_atom": 9.4, "centre_eV": -5.21, "lower_mark_eV": -6.6, "upper_mark_eV": -3.5}, "Te 5s": {"electrons_per_atom": 1.9, "centre_eV": -11.5, "lower_mark_eV": -14.5, "upper_mark_eV": -6.1}, "Te 5p": {"electrons_per_atom": 4.1, "centre_eV": -3.36, "lower_mark_eV": -7.0, "upper_mark_eV": -0.7}, "S 3p": {"electrons_per_atom": 4.5, "centre_eV": -3.89, "lower_mark_eV": -6.9, "upper_mark_eV": -1.3}}, "states_at_the_fermi_level_per_eV_per_atom": 0.038, "mean_states_per_eV_per_atom_in_ranges_from_the_fermi_level": {"−1.5 to 0 eV": 0.46, "−0.3 to 0 eV": 0.085, "0 to 0.3 eV": 0.049, "0 to 1.5 eV": 0.29}, "shares_at_the_fermi_level_percent": {"Te 5p": 43, "S 3p": 31, "Au 5d": 8, "Ag 4d": 8, "Te 5s": 1, "the rest": 9}, "states_at_the_fermi_level_per_eV_per_atom_of_its_element": {"Ag 4d": 0.017, "Au 5d": 0.019, "Te 5s": 0.001, "Te 5p": 0.048, "S 3p": 0.035}}, "ground_state": {"method": "r²SCAN+rVV10", "program": "our DFT code", "energy_above_hull_meV_per_atom": 64, "magnetic_order": "none"}, "notes_on_the_results": {"notes": ["Within 1.5 eV of the Fermi level the density of states, per eV and atom and averaged over about 0.1 eV, is highest (0.69) at −0.70 eV. Within 1.5 eV of the Fermi level it is lowest (0.029) at +0.05 eV."]}, "run_times": {"this_property": ["Our DFT code, r²SCAN+rVV10 single point with density of states (12 atoms, 200 k-points, 1,152-point k-mesh for the density of states): 51 s on 16 vCPUs (AMD EPYC)."]}}